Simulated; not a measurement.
{"formula": "NaIO4", "space_group": "I4_1/a", "property": "Bader charges", "method": {"name": "r²SCAN, with Bader's analysis of the density", "program": "our DFT code", "known_error": "In our tests on over 100 crystals, our DFT code's and VASP's mean charges of an element differed by 0.01 e in the median, and by about 0.3 e at most, in perchlorates, where our DFT code's match a calculation with all the electrons."}, "notes": ["A Bader charge is not an oxidation state: in a salt it's usually smaller, and in an alloy it also counts how the atoms share the space.", "Our own script averages the atoms' charges, and gives any maximum of the density on a bond between two like atoms of a non-metal or metalloid to those atoms.", "The values leave out spin–orbit coupling.", "The remaining notes are on the crystal's structure and ground state.", "The gap in r²SCAN is typically 20 to 30% too narrow, by our tests."], "values": {"mean_charges_e": {"Na": 0.91, "I": 3.41, "O": -1.08}, "mean_basin_volumes_Å3": {"Na": 8.7, "I": 11.1, "O": 16.0}}, "structure": {"origin_choice": 2, "cell": {"a": 5.32, "c": 11.828}, "sites": [["Na", "4a", 0, 0.25, 0.125], ["I", "4b", 0, 0.25, 0.625], ["O", "16f", 0.1519, 0.0138, 0.7066]], "relaxed_in": "r²SCAN", "starting_structure": "a measured one from the Crystallography Open Database"}, "ground_state": {"method": "r²SCAN", "program": "our DFT code", "energy_above_hull_meV_per_atom": 111, "magnetic_order": "none"}, "run_times": {"this_property": ["Our DFT code, r²SCAN single point with Bader charges (12 atoms, 245 k-points): 10 s on 4 vCPUs (AMD EPYC)."]}}